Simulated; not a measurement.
{"formula": "Ca3ZnO4", "space_group": "Cmmm", "property": "electric field gradients and quadrupole couplings", "method": {"name": "r²SCAN", "program": "dft", "known_error": "In our tests on 74 crystals, 83 quadrupole couplings of various elements lay typically 10% from the measured ones, and within 25% four times in five, though small ones can be far off."}, "notes": ["The gradients are for atoms at rest. Vzz is the tensor's principal value of largest size. A coupling is the size of eQVzz/h, for the isotope's tabulated quadrupole moment Q (Stone, IAEA, INDC(NDS)-0833, 2021). A site's number counts its element's sites in the structure's order.", "The remaining notes are on the crystal's structure and ground state.", "The gap in r²SCAN is typically 20 to 30% too narrow, by our tests."], "caution": "Some of these results are doubtful; see the notes after them.", "structure": {"cell": {"a": 6.558, "b": 9.385, "c": 3.303}, "sites": [["Ca", "2a", 0, 0, 0], ["Ca", "4f", 0.25, 0.25, 0.5], ["Zn", "2b", 0.5, 0, 0], ["O", "4h", 0.2649, 0, 0.5], ["O", "4i", 0, 0.2513, 0]], "relaxed_in": "r²SCAN", "starting_structure": "a calculated one from the Alexandria database"}, "values": {"sites": {"Ca1": {"Vzz_1e21_V_per_m2": 1.3, "asymmetry": 0.55, "isotope": "43Ca", "quadrupole_coupling_size_MHz": 1.28, "highest_NQR_line_MHz": 0.266}, "Ca2": {"Vzz_1e21_V_per_m2": 1.34, "asymmetry": 0.31, "isotope": "43Ca", "quadrupole_coupling_size_MHz": 1.32, "highest_NQR_line_MHz": 0.28}, "Zn": {"Vzz_1e21_V_per_m2": 1.43, "asymmetry": 0.96, "Vzz_axis": "along b (towards a neighbouring O)", "isotope": "67Zn", "quadrupole_coupling_size_MHz": 4.22, "highest_NQR_line_MHz": 1.12}, "O1": {"Vzz_1e21_V_per_m2": -4.45, "asymmetry": 0.33, "isotope": "17O", "quadrupole_coupling_size_MHz": 2.75, "highest_NQR_line_MHz": 0.81}, "O2": {"Vzz_1e21_V_per_m2": 4.06, "asymmetry": 0.05, "isotope": "17O", "quadrupole_coupling_size_MHz": 2.51, "highest_NQR_line_MHz": 0.754}}}, "ground_state": {"method": "r²SCAN", "program": "dft", "energy_above_hull_meV_per_atom": 87, "magnetic_order": "none"}, "notes_on_the_results": {"notes": ["Where the asymmetry is near 1, Vzz's sign and axis say little."]}, "run_times": {"this_property": ["r²SCAN single point with electric field gradients (8 atoms, 384 k-points): 8 s on 4 vCPUs (AMD EPYC)."]}}